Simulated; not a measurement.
{"formula": "ZnNiSnF6", "space_group": "P312", "property": "phonon spectrum", "method": {"name": "harmonic phonons by finite displacements in r²SCAN+U", "program": "Our DFT code for the forces and phonopy 4.13 for the interpolation, with our own scripts for the force constants and sums", "known_error": "In our tests of r²SCAN, 11 of 136 crystals with a measured structure had an imaginary mode, and in 7 crystals whose lowest mode was at 20i to 73i cm⁻¹, VASP's lay within 9 cm⁻¹ of it."}, "notes": ["The force constants are from frozen waves at 6 distinct wavevectors, on a superlattice that is at least 10 Å across.", "Its magnetic state has less symmetry than its space group, as has any distortion that comes with it, which can split modes, and where it makes two kinds of one named point, the softer is listed.", "The LO–TO splitting is from Born charges and ε∞ found by perturbation theory in our DFT code with PBEsol+U, on the crystal as relaxed in PBEsol+U, with a U of 6.2 eV on Ni, so the longitudinal modes and the highest frequency are less sure than the rest.", "The optical frequencies at Γ are without the shift of the longitudinal modes.", "The zone's boundary is listed only where a wave doubles the cell.", "The dispersion's lines are in the reciprocal axes of the conventional cell, and run from Γ up to the wave that doubles the primitive cell. A point with * is interpolated, which is least sure for the lowest branches, and can make a real mode imaginary. At ζ = 0 the longitudinal modes have their shift for that direction. The moments make some equivalent directions unlike. Each line is only one of those, and its indices don't say which.", "A negative frequency is an imaginary one.", "The values leave out spin–orbit coupling.", "The remaining notes are on the crystal's structure and ground state.", "In our tests on five chlorides and bromides, the gap in r²SCAN with a U was up to 1.5 eV too narrow. We have tested no fluoride, whose gap may be several eV too narrow.", "r²SCAN+U can choose the wrong magnetic order, or give one to a crystal that really has none."], "caution": "Some of these results are doubtful; see the notes after them.", "values": {"has_imaginary_modes": true, "most_imaginary_frequency_cm-1": -20, "most_imaginary_at": "L", "highest_frequency_cm-1": 462, "optical_frequencies_at_gamma_cm-1": [85, 93, 93, 115, 130, 130, 133, 172, 172, 199, 199, 203, 240, 240, 281, 281, 307, 339, 339, 361, 393, 393, 410, 443], "highest_longitudinal_frequency_at_gamma_cm-1": 453, "frequencies_at_zone_boundary_cm-1": {"L": [-20, 60, 75, 79, 84, 90, 100, 131, 142, 147, 159, 170, 191, 211, 236, 250, 272, 282, 314, 331, 341, 345, 366, 368, 417, 428, 431], "M": [34, 47, 74, 87, 92, 96, 105, 137, 150, 160, 182, 182, 188, 217, 227, 255, 258, 281, 319, 327, 337, 346, 354, 367, 424, 436, 447], "A": [75, 75, 77, 77, 90, 114, 114, 137, 139, 159, 190, 190, 211, 229, 229, 255, 255, 302, 302, 334, 334, 352, 357, 357, 406, 435, 462]}, "dispersion_cm-1": {"(ζ, 0, 0)": {"ζ = 0": [0, 0, 0, 85, 93, 115, 129, 130, 133, 137, 172, 172, 199, 203, 238, 240, 243, 281, 285, 307, 339, 361, 389, 393, 410, 443, 453], "ζ = 1/4*": [14, 44, 80, 84, 88, 99, 113, 118, 134, 157, 181, 188, 199, 209, 217, 251, 255, 275, 297, 314, 343, 353, 378, 380, 416, 441, 450], "ζ = 1/2": [34, 47, 74, 87, 92, 96, 105, 137, 150, 160, 182, 182, 188, 217, 227, 255, 258, 281, 319, 327, 337, 346, 354, 367, 424, 436, 447]}, "(ζ, ζ, 0)": {"ζ = 0": [0, 0, 0, 85, 93, 115, 129, 130, 133, 137, 172, 172, 199, 203, 238, 240, 243, 281, 285, 307, 339, 361, 389, 393, 410, 443, 453], "ζ = 1/3*": [65, 65, 73, 74, 80, 91, 103, 151, 151, 173, 176, 198, 199, 201, 227, 257, 269, 289, 298, 313, 327, 340, 369, 373, 432, 435, 438], "ζ = 1/2": [34, 47, 74, 87, 92, 96, 105, 137, 150, 160, 182, 182, 188, 217, 227, 255, 258, 281, 319, 327, 337, 346, 354, 367, 424, 436, 447]}, "(0, 0, ζ)": {"ζ = 0": [0, 0, 0, 89, 93, 93, 130, 130, 131, 172, 172, 199, 199, 199, 203, 240, 240, 281, 281, 339, 339, 349, 393, 393, 410, 443, 451], "ζ = 1/4*": [40, 42, 62, 95, 95, 113, 122, 123, 135, 175, 181, 186, 205, 213, 229, 237, 247, 276, 292, 338, 342, 350, 375, 382, 408, 438, 458], "ζ = 1/2": [75, 75, 77, 77, 90, 114, 114, 137, 139, 159, 190, 190, 211, 229, 229, 255, 255, 302, 302, 334, 334, 352, 357, 357, 406, 435, 462]}}, "density_of_states": {"bin_width_cm-1": 25, "percent_of_modes": [0, 3, 7, 11, 6, 6, 6, 8, 6, 4, 7, 5, 4, 8, 6, 2, 4, 7, 1], "percent_imaginary": "<0.1"}, "mean_frequency_cm-1": null, "zero_point_energy_meV_per_atom": null, "vibrational_entropy_J_per_K_mol_atoms": null, "isochoric_heat_capacity_J_per_K_mol_atoms": null}, "structure": {"cell": {"a": 5.299, "c": 5.13}, "sites": [["Zn", "1a", 0, 0, 0], ["Ni", "1c", "1/3", "2/3", 0], ["Sn", "1f", "2/3", "1/3", 0.5], ["F", "6l", 0.0306, 0.3365, 0.7852]], "relaxed_in": "r²SCAN+U (U = 2.4 eV on Ni)", "starting_structure": "a calculated one from the Alexandria database"}, "ground_state": {"method": "r²SCAN+U", "program": "our DFT code", "energy_above_hull_meV_per_atom": 50, "magnetic_order": "antiferromagnetic"}, "notes_on_the_results": {"notes": ["There are imaginary modes at 2 of the 6 wavevectors that were calculated. The lowest calculated mode is 20i cm⁻¹ at L. It has 41% of its kinetic energy on F, 21% on Sn, 20% on Zn and 18% on Ni. F moves furthest. So the crystal would probably distort at 0 K, unless zero-point motion prevents it. Heat can make such a structure stable, which harmonic phonons can't show.", "The sums over the modes don't count as values, since they need every mode to be real. With every imaginary mode taken as a real one of the same size, the sums over the zone give a mean frequency of 226 cm⁻¹, a zero-point energy of 42.1 meV per atom, and at 298 K an entropy of 28.9 and a heat capacity of 22.1 J/(K·mol of atoms).", "The forces are those of its calculated antiferromagnetic order at 0 K."]}, "run_times": {"this_property": ["Our DFT code, r²SCAN+U single point (18 atoms, 48 k-points, spin-polarised): 36 s on 4 vCPUs (AMD EPYC).", "Our DFT code, r²SCAN+U single point, 127 runs (spin-polarised): from 9 s (18 atoms, 48 k-points) to 27 s (36 atoms, 24 k-points) on 16 vCPUs (AMD EPYC), summing to 42 min.", "Our DFT code, PBEsol+U single point (18 atoms, 36 k-points, spin-polarised): 16 s on 4 vCPUs (AMD EPYC).", "Our DFT code, PBEsol+U single point (18 atoms, 175 k-points, spin-polarised): 16 s on 16 vCPUs (AMD EPYC).", "Our DFT code, PBEsol+U relaxation (18 atoms, 36 k-points, spin-polarised, 5 steps): 11 s on 16 vCPUs (AMD EPYC).", "Our DFT code, PBEsol+U single point with band energies, 3 runs (18 atoms, 175 k-points, spin-polarised): from 20 s (bands at 36 k-points) to 33 s (bands at 110 k-points) on 16 vCPUs (AMD EPYC), summing to 77 s.", "Our DFT code, PBEsol+U DFPT permittivity and Born charges with their ground state (18 atoms, 36 k-points, further k-points of its own for the field's response, spin-polarised): 46 s on 16 vCPUs (AMD EPYC).", "phonopy, phonon spectrum and thermal properties from given force constants (9 atoms): 5 s on 4 vCPUs (AMD EPYC).", "phonopy, phonon density of states from given force constants (9 atoms): 3 s on 4 vCPUs (AMD EPYC).", "phonopy, phonon dispersion from given force constants (9 atoms): 2 s on 4 vCPUs (AMD EPYC).", "Together these used 12 vCPU-hours."]}}